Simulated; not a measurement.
{"subject": "A step of wet etching: the Si–Si bond of Si(SiH₃)F₂–SiH₃, attacked in water by water, with 1 further water molecule", "context": "The cluster is a free molecule that stands for one site of silicon, with no lattice to hold it. The etchant is met in rinses and every aqueous bath. Clusters and etchants are crossed systematically, so this needn't be a workable etch, and one step's rate isn't a film's etch rate.", "cluster_smiles": "F[Si:1](F)([SiH3])[SiH3:2]", "etchant_smiles": "[OH2:3]", "numbered_atoms": "1 is the centre, 2 leaves it, and 3 or an atom like it attacks. Protons on N, O, S and halogens are free to move, so the names are of the starting forms.", "total_charge": 0, "method": {"search": "A learned potential (OrbMol-v2), with a correction for the solvent that we fitted to DFT, searched at random for the complexes, intermediates and saddles, with protons passing directly or by way of the other molecules. It kept only paths on which the named etchant breaks the named bond, though a water may bind the centre too, and which leave the cluster's other bonds whole. So an attack by another of the molecules, on another bond or on a capping group may be faster. Most of that search ran on a quicker network that we taught to copy the potential, which then refined the lowest. All structures are closed shells, so no path by way of radicals, or of the solid's own electrons and holes, was searched.", "structures_and_vibrations": "B3LYP-D4 in PySCF, in a C-PCM continuum of water with SMD's radii (but at least 2 Å for metals), then converged the lowest candidates, followed each saddle downhill to both its ends by relaxations in short steps, and gave the vibrations, by differences of its forces. Its basis is def2-SVP on H to F, and def2-TZVP on heavier atoms without the main groups' f functions, with diffuse functions on N, chalcogens and halogens. Every structure, vibration and energy here is from DFT or beyond. ", "energies": "Final energies are single points by PySCF, in the def2-TZVPD basis with density fitting, in SMD's continuum of water at 25 °C, with SMD18's radii for Br and I and at least 2 Å for each metal. Elements past Kr have def2's scalar-relativistic core potentials, and there is no other relativity, no spin–orbit coupling and no counterpoise correction. The second continuum is C-PCM, with 1.2 times the van der Waals radii (1.32 Å for H, and at least 2.4 Å for metals) and no surface tensions. The values in a vacuum are on the same structures. There most ions with two or more negative charges don't bind their last electrons, which only the basis holds in. CCSD(T) is a composite estimate of its basis limit in a vacuum, with ωB97M-V's solvation energy added: Hartree–Fock in quadruple zeta, MP2's correlation extrapolated from triple and quadruple zeta (both by PySCF), and Psi4's DLPNO-CCSD(T) less its local MP2 in triple zeta, with its normal cut-offs, but for a tight one on pairs and looser ones on triples. The bases are jun-cc-pV(n+d)Z for H, B to F and Al to Cl, cc-pwCVnZ for the d block, and aug-cc-pwCVnZ less its highest diffuse shell for the heavier p block, with core potentials from Cu on. The d block's outer cores and the heavier p block's d shells are correlated, and other cores are frozen. On 14 small reactions of ours, the local approximation was 0.014 eV (0.6% of their mean size) from canonical CCSD(T) on average, and at most 0.04 eV (3%), and bound every complex a little too weakly.", "charges_and_bond_orders": "Charges, Wiberg's bond orders (both in intrinsic atomic orbitals) and frontier levels are ωB97M-V's in SMD. Atoms are numbered by their lines in that point's own structure, and angles are in degrees.", "free_energies": "A free energy adds to each method's energy the zero-point and thermal terms of a rigid rotor and harmonic oscillator, with Grimme's free-rotor entropy for soft modes, at 1 mol/L. Each state is the lowest arrangement that was found for it, with no symmetry number or entropy of conformers, so values are for one bond. Changes of conformer and of hydrogen bonds, the moves of protons away from an intermediate's centre or within the reactants' and products' complexes, and a metal's uptake of water are all taken to be fast.", "barriers_and_rates": "The barrier is the largest rise in free energy along the path, from the separate reactants, their complex, or any intermediate that is reached before that rise's top. B3LYP-D4, with estimated thermal terms, judges which minima off the path are so reached. But where such a minimum seemed deep enough to raise the barrier, and its way in lay within about 30 kJ/mol of that top, ωB97M-V at 25 °C settles it for all methods. Every method's barrier is along the path that is lowest by ωB97M-V, which needn't be its own lowest. Rates are Eyring's, with no tunnelling or recrossing. The continuum is that of pure water at 25 °C at every temperature, which is a rough stand-in for a hot or concentrated bath, and its own entropy is counted in the energy. Bringing molecules together costs a gas's entropy here, so a barrier from the separate reactants probably grows too fast with temperature, by roughly 15 kJ/mol in 100 K, and these rates give no reliable activation energy."}, "known_errors": "These calculations missed their check against measurements, in every method. On 31 measured rates of molecules in water, ωB97M-V's barriers are 13 kJ/mol (17%) off on average, which is over a hundredfold in rate. It orders 49 of 53 clearly different pairs of molecules' rates rightly, but its differences are about as far off as the measured ones are large. Against 19 etch rates of Si, Ge and their compounds, each taken as one site's barrier, it's 27 kJ/mol (30%) off, and orders only 16 of 21 clear pairs rightly, so it doesn't predict selectivities. Its 22 activation energies are 30 kJ/mol (51%) too low on average. No molecule tested an oxidation, fluoride's attack on Si, or any bond of Si or Ge but Si–O, and nothing tested HfO₂, ZrO₂, a low-k film or any III–V compound but AlN. For Si–Si and Si–H bonds, ωB97M-V's barriers are 4 kJ/mol (5%) off on average against five etch rates of silicon, in baths with no oxidant. In our own tests, three new searches in place of the one, with an earlier and less thorough way of following them up, moved 102 barriers by 4 kJ/mol (6%) on average, 13 of them by over 10, and by at most 26. Converging and vibrating the structures again in a triple-zeta basis on every atom moved 21 smaller cases' barriers by 1.2 kJ/mol (1.4%) on average, and by at most 4. The forces leave out the grid's response. Adding it, on a finer grid, moved 34 structures' free energies by 0.3 kJ/mol on average (0.4% of a typical barrier), and by at most 3.", "separate_reactants": {"about": "The zero of every level is the cluster alone at 1 mol/L, and the etchant together with its waters at 27.7 mol/L, which is pure water's 55.3 shared among such clusters, each in the continuum.", "cluster": {"centre": "Si2", "centre's_charge": 1.17, "centre's_neighbours": [{"atoms": "Si2–Si5", "group": "SiH₃, which leaves", "length_ang": 2.356, "bond_order": 0.94, "charge": 0.35}, {"atoms": "Si2–F1", "group": "F", "length_ang": 1.63, "bond_order": 0.62, "charge": -0.58, "hydrogen_bonds_accepted": 0, "angle_from_the_leaving_atom": 108}, {"atoms": "Si2–F3", "group": "F", "length_ang": 1.63, "bond_order": 0.62, "charge": -0.58, "hydrogen_bonds_accepted": 0, "angle_from_the_leaving_atom": 108}, {"atoms": "Si2–Si4", "group": "SiH₃", "length_ang": 2.356, "bond_order": 0.94, "charge": 0.35, "angle_from_the_leaving_atom": 120}], "highest_filled_eV": -9.652, "lowest_empty_eV": 0.825}, "etchant_with_its_waters": {"molecules": "2 H₂O", "highest_filled_eV": -11.431}}, "mechanism": "direct: no adduct of the new group was found to lie on the path", "lowest_path_found": [{"point": "the reactants' complex", "molecules": "Si₃H₆F₂ + 2 H₂O", "free_energy_at_25_C_kJ_per_mol": {"ωB97M-V": 17.2, "PBE0-D3(BJ)": 21.1, "r²SCAN-D4": 18.1, "LC-ωPBE-D3(BJ)": 20.5, "CCSD(T)": 22.9, "ωB97M-V in C-PCM": 16.5}, "energy_without_thermal_terms_by_ωB97M-V_kJ_per_mol": -26.9, "centre": "Si2", "centre's_charge": 1.16, "centre's_neighbours": [{"atoms": "Si2–Si5", "group": "SiH₃, which leaves", "length_ang": 2.351, "bond_order": 0.94, "charge": 0.35}, {"atoms": "Si2–F1", "group": "F", "length_ang": 1.633, "bond_order": 0.61, "charge": -0.59, "hydrogen_bonds_accepted": 0, "angle_from_the_leaving_atom": 111}, {"atoms": "Si2–F3", "group": "F", "length_ang": 1.648, "bond_order": 0.58, "charge": -0.6, "hydrogen_bonds_accepted": 0, "angle_from_the_leaving_atom": 105}, {"atoms": "Si2–Si4", "group": "SiH₃", "length_ang": 2.351, "bond_order": 0.94, "charge": 0.36, "angle_from_the_leaving_atom": 122}]}, {"point": "saddle 1", "what": "Between the two ends of its descents, Si2–O6 forms, Si2–Si5 breaks and H14 moves from O6 to Si5.", "unstable_mode_per_cm": "109i", "that_mode_mostly_changes": ["Si5–H14", "Si2–Si5"], "free_energy_at_25_C_kJ_per_mol": {"ωB97M-V": 107.1, "PBE0-D3(BJ)": 108.3, "r²SCAN-D4": 101.9, "LC-ωPBE-D3(BJ)": 123.3, "CCSD(T)": 121.4, "ωB97M-V in C-PCM": 120.3}, "energy_without_thermal_terms_by_ωB97M-V_kJ_per_mol": 67.4, "centre": "Si2", "centre's_charge": 1.58, "centre's_neighbours": [{"atoms": "Si2–Si5", "group": "SiH₃, which leaves", "length_ang": 3.369, "bond_order": 0.16, "charge": -0.25}, {"atoms": "Si2–F1", "group": "F", "length_ang": 1.615, "bond_order": 0.62, "charge": -0.58, "hydrogen_bonds_accepted": 0, "angle_from_the_leaving_atom": 83}, {"atoms": "Si2–F3", "group": "F", "length_ang": 1.626, "bond_order": 0.61, "charge": -0.59, "hydrogen_bonds_accepted": 0, "angle_from_the_leaving_atom": 172}, {"atoms": "Si2–Si4", "group": "SiH₃", "length_ang": 2.324, "bond_order": 0.94, "charge": 0.34, "angle_from_the_leaving_atom": 75}, {"atoms": "Si2–O6", "group": "OH", "length_ang": 1.663, "bond_order": 0.69, "charge": -0.83, "hydrogen_bonds_accepted": 1, "angle_from_the_leaving_atom": 72}], "other_changing_bonds": [{"atoms": "Si5–H14", "length_ang": 2.434, "bond_order": 0.11}], "other_imaginary_modes_counted_as_real_per_cm": ["21i"]}, {"point": "the products' complex", "molecules": "Si₂H₄OF₂ + SiH₄ + H₂O", "free_energy_at_25_C_kJ_per_mol": {"ωB97M-V": -105.7, "PBE0-D3(BJ)": -87.2, "r²SCAN-D4": -101.3, "LC-ωPBE-D3(BJ)": -94.1, "CCSD(T)": -99.7, "ωB97M-V in C-PCM": -107.4}, "energy_without_thermal_terms_by_ωB97M-V_kJ_per_mol": -139.6, "centre": "Si2", "centre's_charge": 1.63, "centre's_neighbours": [{"atoms": "Si2–Si5", "group": "SiH₄, which leaves", "length_ang": 4.127, "bond_order": 0, "charge": 0.57}, {"atoms": "Si2–F1", "group": "F", "length_ang": 1.619, "bond_order": 0.62, "charge": -0.59, "hydrogen_bonds_accepted": 0}, {"atoms": "Si2–F3", "group": "F", "length_ang": 1.621, "bond_order": 0.62, "charge": -0.59, "hydrogen_bonds_accepted": 0}, {"atoms": "Si2–Si4", "group": "SiH₃", "length_ang": 2.332, "bond_order": 0.93, "charge": 0.33}, {"atoms": "Si2–O6", "group": "OH", "length_ang": 1.606, "bond_order": 0.85, "charge": -0.92, "hydrogen_bonds_accepted": 0}]}], "barrier": {"at_25_C_kJ_per_mol": {"ωB97M-V": 107.1, "PBE0-D3(BJ)": 108.3, "r²SCAN-D4": 101.9, "LC-ωPBE-D3(BJ)": 123.3, "CCSD(T)": 121.4, "ωB97M-V in C-PCM": 120.3}, "range_over_the_methods_kJ_per_mol": 21.4, "that_range_as_percent_of_ωB97M-V's_barrier": 20, "by_ωB97M-V_it_runs": "from the separate reactants to saddle 1", "its_parts_by_ωB97M-V_kJ_per_mol": {"energy_in_a_vacuum": 181.9, "the_continuum": -114.6, "zero_point_energy": 2.4, "thermal_enthalpy": -3.0, "minus_T_times_entropy": 40.3}, "the_same_rise_by_the_structures'_B3LYP-D4_kJ_per_mol": 123.9}, "rates": [{"celsius": 25, "barrier_by_ωB97M-V_kJ_per_mol": 107.1, "log10_of_the_rate_per_second_in_pure_water": {"ωB97M-V": -6.0, "PBE0-D3(BJ)": -6.2, "r²SCAN-D4": -5.1, "LC-ωPBE-D3(BJ)": -8.8, "CCSD(T)": -8.5, "ωB97M-V in C-PCM": -8.3}}, {"celsius": 80, "barrier_by_ωB97M-V_kJ_per_mol": 114.9, "log10_of_the_rate_per_second_in_pure_water": {"ωB97M-V": -4.1, "PBE0-D3(BJ)": -4.3, "r²SCAN-D4": -3.4, "LC-ωPBE-D3(BJ)": -6.5, "CCSD(T)": -6.2, "ωB97M-V in C-PCM": -6.1}}, {"celsius": 160, "barrier_by_ωB97M-V_kJ_per_mol": 126.3, "log10_of_the_rate_per_second_in_pure_water": {"ωB97M-V": -2.3, "PBE0-D3(BJ)": -2.4, "r²SCAN-D4": -1.7, "LC-ωPBE-D3(BJ)": -4.2, "CCSD(T)": -4.0, "ωB97M-V in C-PCM": -3.9}}], "net_reaction": {"about": "That bond's reaction with the neutral reagent, between separate molecules in the continuum with no explicit water, each at 1 mol/L but for water, which is pure. Against eight measured equilibria, ωB97M-V's net reactions are 28 kJ/mol (109%) too favourable for the four in which HF replaces a borate's OH, and 6 (47%) off on average for the rest.", "smiles": "F[Si](F)([SiH3])[SiH3] + O >> O[Si](F)(F)[SiH3] + [SiH4]", "free_energy_at_25_C_kJ_per_mol": {"ωB97M-V": -133.8, "PBE0-D3(BJ)": -112.8, "r²SCAN-D4": -127.5, "LC-ωPBE-D3(BJ)": -120.1, "CCSD(T)": -129.5, "ωB97M-V in C-PCM": -138.4}, "energy_without_thermal_terms_by_ωB97M-V_kJ_per_mol": -118.2}, "other_saddles_or_held_points": {"about": "These are the structures' own B3LYP-D4 energies, with no thermal terms, above the reactants' complex. None is on the paths above.", "list": [{"between": ["the reactants' complex", "an adduct"], "is_a_saddle": true, "energy_kJ_per_mol": 41.3, "changing_bonds_ang": ["Si–O 1.94"]}, {"between": ["the reactants' complex", "an adduct"], "is_a_saddle": true, "energy_kJ_per_mol": 98.1, "changing_bonds_ang": ["O–H 2.45"]}, {"between": ["the products' complex", "an intermediate with the bond broken and a new group on the centre"], "is_a_saddle": true, "energy_kJ_per_mol": 111.8, "changing_bonds_ang": ["Si–H 1.93", "O–H 1.15"]}, {"between": ["the reactants' complex", "an intermediate with the bond broken and a new group on the centre"], "is_a_saddle": false, "energy_kJ_per_mol": 118.7, "changing_bonds_ang": ["Si–Si 4.22"]}, {"between": ["an intermediate with the bond broken and a new group on the centre", "an adduct"], "is_a_saddle": true, "energy_kJ_per_mol": 118.9, "changing_bonds_ang": ["Si–Si 3.42"]}]}, "starts_in_the_search": 10857, "series": ["Si–SiH₃, with F or SiH₃ on the centre, in which what changes is the number of SiH₃ groups on the centre", "Si(SiH₃)–SiH₃, with H or F on the centre, in which what changes is the number of F groups on the centre", "Si(SiH₃)–SiH₃, with OH or F on the centre, in which what changes is the number of F groups on the centre", "MF₂ with two M′H₃ groups, one of which leaves, in which what changes is the elements M and M′", "Si(SiH₃)F₂–SiH₃ with each etchant"], "structures_ang": {"the separate cluster": ["F 0.910 0.989 1.767", "Si 0.670 0.075 0.439", "F 2.112 -0.649 0.212", "Si 0.292 1.518 -1.384", "Si -0.909 -1.588 0.980", "H 1.452 2.432 -1.536", "H -0.944 2.298 -1.127", "H 0.124 0.700 -2.611", "H -2.196 -0.929 1.316", "H -0.420 -2.374 2.141", "H -1.090 -2.474 -0.197"], "the reactants' complex": ["F 0.000 -1.974 0.549", "Si -1.079 -0.970 -0.154", "F -2.137 -2.079 -0.761", "Si -2.290 0.224 1.469", "Si -0.134 0.070 -2.038", "O 0.650 0.719 0.928", "O 3.138 -0.294 0.382", "H -2.179 1.679 1.199", "H -3.727 -0.157 1.427", "H -1.757 -0.074 2.822", "H -0.740 -0.466 -3.287", "H 1.330 -0.177 -2.073", "H -0.387 1.531 -1.975", "H 0.642 1.664 0.715", "H 1.576 0.417 0.753", "H 3.197 -0.372 -0.584", "H 3.896 0.259 0.629"], "saddle 1": ["F 1.769 -1.559 -0.566", "Si 1.199 -0.277 0.233", "F 2.561 0.580 0.470", "Si 0.256 -0.776 2.298", "Si -1.790 -1.656 -0.483", "O 0.412 0.745 -0.816", "O 0.927 3.034 -1.598", "H -0.227 -2.175 2.301", "H 1.266 -0.606 3.380", "H -0.861 0.171 2.523", "H -1.334 -3.105 -0.491", "H -2.694 -1.703 -1.708", "H -2.861 -1.758 0.589", "H -0.491 0.344 -0.968", "H 0.688 2.045 -1.268", "H 0.962 3.048 -2.575", "H 0.217 3.647 -1.324"], "the products' complex": ["F 0.315 -0.089 2.313", "Si 1.230 0.468 1.099", "F 2.726 0.333 1.709", "Si 0.757 2.703 0.628", "Si -2.142 -0.205 -1.183", "O 1.072 -0.481 -0.187", "O 0.608 -3.063 -0.057", "H 1.046 3.523 1.830", "H 1.610 3.141 -0.503", "H -0.674 2.824 0.262", "H -3.562 -0.064 -1.596", "H -2.025 0.114 0.260", "H -1.702 -1.600 -1.427", "H -1.311 0.734 -1.973", "H 0.922 -1.474 -0.142", "H -0.180 -3.256 -0.590", "H 1.311 -3.609 -0.445"]}, "run_times": ["search by a learned potential (OrbMol-v2) plus a model of solvation, 2 runs (11 to 17 atoms): 17 to 1,045 s each on 16 vCPUs (AMD EPYC, Intel Xeon).", "convergence of saddles, with the descents to their ends, by B3LYP-D4 in C-PCM water, in PySCF, 7 runs (17 atoms): 315 to 609 s each on 8 vCPUs (AMD EPYC, Intel Xeon).", "relaxation of the lowest candidates by B3LYP-D4 in C-PCM water, in PySCF, 2 runs (17 atoms): 192 to 231 s each on 8 vCPUs (Intel Xeon).", "vibrations by B3LYP-D4 in C-PCM water, in PySCF, 3 runs (17 atoms): 148 to 319 s each on 16 vCPUs (AMD EPYC).", "def2-TZVPD single points in PySCF, in four functionals in SMD water, and in ωB97M-V also in C-PCM and a vacuum, 14 runs (3 to 17 atoms): 18 to 325 s each on 4 vCPUs (AMD EPYC, Intel Xeon).", "relaxation of the lowest candidates by B3LYP-D4 in C-PCM water, in PySCF, 5 runs (3 to 11 atoms): 15 to 61 s each on 4 vCPUs (AMD EPYC).", "vibrations by B3LYP-D4 in C-PCM water, in PySCF, 5 runs (3 to 11 atoms): 7 to 132 s each on 4 vCPUs (AMD EPYC).", "search by a learned potential (OrbMol-v2) plus a model of solvation, 4 runs (3 to 9 atoms): 10 to 184 s each on 4 vCPUs (AMD EPYC)."]}